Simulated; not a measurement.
{"formula": "CuAuAl2Te4", "space_group": "I-4", "property": "effective masses", "method": {"name": "r²SCAN+rVV10 without spin–orbit coupling or phonons, as the bare bands' conductivity masses, averaged over each edge's carriers at 300 K", "program": "The DFT code and BoltzTraP2 26.3.1", "known_error": "In our tests against HSE06 with spin–orbit coupling, r²SCAN's mean masses were 8% off for the electrons of 12 semiconductors and 13% off for the holes of nine, which were mostly too light."}, "notes": ["A carrier's mass is the harmonic mean over directions.", "The distance to the next band is the least at one k-point, among the states within 0.1 eV of the edge.", "Spin–orbit coupling on its heavy atoms can change the masses markedly.", "The remaining notes are on the crystal's structure and ground state.", "r²SCAN+rVV10 puts Cu's and Ag's filled d levels too high, so such a compound's gap is typically 0.6 to 1.1 eV too narrow, and can close.", "With spin–orbit coupling a gap in r²SCAN+rVV10 is usually too narrow, so it needn't be nearer the real one than the gap without."], "values": {"electron_mass_mₑ": 0.13, "electron_masses_by_direction_mₑ": {"in the ab plane": 0.12, "along c": 0.13}, "electron_density_of_states_mass_mₑ": 0.12, "effective_density_of_conduction_states_at_300_K_per_cm3": 1e+18, "conduction_bottom_at": "Γ", "distance_to_the_next_conduction_band_eV": 0.57, "hole_mass_mₑ": 0.58, "hole_masses_by_direction_mₑ": {"in the ab plane": 0.61, "along c": 0.53}, "hole_density_of_states_mass_mₑ": 0.85, "effective_density_of_valence_states_at_300_K_per_cm3": 2e+19, "valence_top_at": "Γ", "distance_to_the_next_valence_band_eV": 0.01}, "structure": {"cell": {"a": 6.12, "c": 12.072}, "sites": [["Cu", "2a", 0, 0, 0], ["Au", "2c", 0, 0.5, 0.25], ["Al", "2b", 0, 0, 0.5], ["Al", "2d", 0, 0.5, 0.75], ["Te", "8g", 0.2388, 0.2521, 0.88]], "relaxed_in": "r²SCAN+rVV10", "starting_structure": "a calculated one from the Open Quantum Materials Database"}, "ground_state": {"method": "r²SCAN+rVV10", "program": "dft", "energy_above_hull_meV_per_atom": 24, "magnetic_order": "none"}, "run_times": {"this_property": ["r²SCAN+rVV10 single point with band energies (8 atoms, 4×4×4 k-mesh, bands at 39 k-points): 20 s on 4 vCPUs (AMD EPYC).", "r²SCAN+rVV10 single point with band energies, 5 runs (8 atoms, 4×4×4 k-mesh): from 9 s (bands at 267 k-points) to 17 s (bands at 320 k-points) on 16 vCPUs (AMD EPYC), summing to 70 s.", "BoltzTraP2, band interpolation and Boltzmann transport (8 atoms, 5 bands, 771 irreducible k-points): 33 s on 4 vCPUs (AMD EPYC).", "Together these used 22 vCPU-minutes."]}}